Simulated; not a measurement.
{"formula": "VMoCoPt", "space_group": "Pmmm", "property": "magnetic ground state among collinear orders", "method": {"name": "r²SCAN", "program": "dft", "known_error": "On metals of V to Ni other than oxides and halides in our tests, it told rightly whether a magnet has a net moment or is an antiferromagnet in 82 of 96, made strong magnets' net moments 14% too large on average, and gave moments to 13 of 22 that have no magnetic order. Its competing phases and elements may have used any of our builds. Put on one zero, their energies agreed within 0.13 meV per atom in nine of ten, but about one magnetic run in fifty ended in another state."}, "notes": ["The moments are spins alone, and a site's is that within a sphere whose radius is about 0.4 of its atom's shortest bond.", "The values with spin–orbit coupling rest on a further run, with no atom moved and the spins started along c. All the others leave it out.", "r²SCAN puts the magnetic metals Cr, Fe and Co too low in energy beside many of their compounds, so one that has been made can seem unstable, most of all where that element is among its competing phases.", "Plain r²SCAN's moments in the antiferromagnetic metals that we tested were about right where the measured ones are large, but 1 to 2 μB too high where those are about 2 μB or less. Plain r²SCAN also gives moments, small or large, to many metals that have no magnetic order."], "caution": "Some of these results are doubtful; see the notes after them.", "values": {"magnetic_order": "antiferromagnetic", "kind_of_order_is_decided_in_this_method": true, "net_moment_μB_per_formula_unit": 0.0, "site_moments_μB": {"Co": [1.26, -1.26]}, "with_spin_orbit": {"sizes_of_spin_moments_μB": {"Co": 1.25}}, "without_it_on_the_same_k_points": {"sizes_of_spin_moments_μB": {"Co": 1.25}}, "list_of_orders": [{"order": "the ground state's order (spins opposed in none of the Co–Co pairs at 3.66 Å, all at 3.82 Å and all at 3.86 Å)", "energy_meV_per_magnetic_atom": -63}, {"order": "spins opposed in none of the Co–Co pairs at 3.66 Å, none at 3.82 Å and all at 3.86 Å", "energy_meV_per_magnetic_atom": -58}, {"order": "spins opposed in all of the Co–Co pairs at 3.66 Å, none at 3.82 Å and all at 3.86 Å", "energy_meV_per_magnetic_atom": -53}, {"order": "Co opposed to V (spins opposed in all of the Co–V pairs at 2.72 Å, none of the Co–Co pairs at 3.66 Å, none at 3.82 Å and none at 3.86 Å) (0.6 μB on V)", "energy_meV_per_magnetic_atom": 0}]}, "structure": {"cell": {"a": 3.653, "b": 3.834, "c": 3.859}, "sites": [["V", "1a", 0, 0, 0], ["Mo", "1f", 0.5, 0.5, 0], ["Co", "1g", 0, 0.5, 0.5], ["Pt", "1d", 0.5, 0, 0.5]], "relaxed_in": "r²SCAN", "starting_structure": "a calculated one from the Alexandria database"}, "ground_state": {"method": "r²SCAN", "program": "dft", "energy_above_hull_meV_per_atom": 102}, "notes_on_the_results": {"notes": ["By their coarse meshes of k-points, the list's energies can be several meV off.", "Spins are parallel out to 3.65 Å, and opposed in all of the Co–Co pairs at 3.83 Å and in all at 3.86 Å. The spins form alternating (011) layers, 2.7 Å apart.", "This is the lowest state found from 11 collinear starts. The list's distances and energies, per Co, are from rougher runs with fewer k-points, on the structure relaxed from parallel spins. With the two compared states relaxed and with the full k-points, this state lies 67 meV per Co below the state that parallel spins led to. Some spins of a parallel start turned over by themselves, so there is no relaxed parallel state to compare with. The list leaves out further states, from −22 up."]}}